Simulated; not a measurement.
{"formula": "Rb3KCr2Cl9", "space_group": "P-3m1", "property": "magnetic ground state among collinear orders", "method": {"name": "r²SCAN+U+rVV10 (U = 1 eV on Cr)", "program": "dft", "known_error": "On oxides and halides with a U in our tests, it told rightly whether a magnet has a net moment or is an antiferromagnet in 158 of 184, missed measured ordered moments by 0.3 μB on average, and gave an order to 10 of 11 that really have none. Its competing phases and elements may have used any of our builds. Put on one zero, their energies agreed within 0.13 meV per atom in nine of ten, but about one magnetic run in fifty ended in another state."}, "notes": ["The moments are spins alone, and a site's is that within a sphere whose radius is about 0.4 of its atom's shortest bond.", "In our tests on five chlorides and bromides, the gap in r²SCAN with a U was up to 1.5 eV too narrow."], "caution": "Some of these results are doubtful; see the notes after them.", "values": {"magnetic_order": "ferromagnetic", "kind_of_order_is_decided_in_this_method": false, "net_moment_μB_per_formula_unit": 7.0, "magnetisation_T": 0.2, "site_moments_μB": {"Cr": 3.1}, "list_of_orders": [{"order": "spins opposed in none of the Cr–Cr pairs at 4.98 Å, none at 5.05 Å, none at 7.03 Å and all at 7.71 Å", "energy_meV_per_magnetic_atom": -0.1}, {"order": "parallel spins", "energy_meV_per_magnetic_atom": 0}, {"order": "spins opposed in half of the Cr–Cr pairs at 4.98 Å, none at 5.05 Å, all at 7.03 Å and all at 7.71 Å", "energy_meV_per_magnetic_atom": 1.6}, {"order": "spins opposed in half of the Cr–Cr pairs at 4.98 Å, none at 5.05 Å, all at 7.03 Å and none at 7.71 Å", "energy_meV_per_magnetic_atom": 1.9}, {"order": "spins opposed in all of the Cr–Cr pairs at 4.98 Å, all at 5.05 Å, none at 7.03 Å and none at 7.71 Å", "energy_meV_per_magnetic_atom": 168}]}, "structure": {"cell": {"a": 7.09, "c": 9.46}, "sites": [["Rb", "1a", 0, 0, 0], ["Rb", "2d", "1/3", "2/3", 0.3003], ["K", "1b", 0, 0, 0.5], ["Cr", "2d", "1/3", "2/3", 0.848], ["Cl", "3e", 0.5, 0, 0], ["Cl", "6i", 0.1747, 0.8253, 0.7083]], "relaxed_in": "r²SCAN+U+rVV10 (U = 1 eV on Cr)", "starting_structure": "a calculated one from the Alexandria database"}, "ground_state": {"method": "r²SCAN+U+rVV10", "program": "dft", "energy_above_hull_meV_per_atom": 48}, "notes_on_the_results": {"notes": ["By their coarse meshes of k-points, the list's energies can be several meV off.", "The magnetic order is undecided, since the lowest states are too close to rank with confidence. The values are for one of them. The pairs that Cl bridges at over 140° are Cr–Cl–Cr at 5.00 Å (180°).", "This is the lowest state found from 13 collinear starts. The list's distances and energies, per Cr, are from rougher runs with fewer k-points, on the structure relaxed from parallel spins. The differences below zero are too small for those runs to tell, and the lowest had no final run. In the rougher runs, an opposed order at +3.3 meV per Cr has a gap in r²SCAN+U+rVV10 that is 0.17 eV wider than parallel spins'. The list leaves out further states, from +3.3 up. In the list, the state at +168 is a metal.", "In its magnetic order, a distortion strains the crystal by up to 1.2% and shifts atoms by up to 0.04 Å, which is averaged out in the structure that is given. Before that averaging, Cr has 6 Cl at 2.32 to 2.53 Å.", "The electrons with a U may settle in several states, and this is the lowest that a search found in this cell. A run that starts from free atoms' orbitals, with high parallel spins, ends instead in a metal. That lies 4 meV per atom above the lowest state that a search of the orbitals finds, with both on a starting guess that a learned potential had relaxed and DFT hadn't."]}}